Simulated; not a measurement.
{"formula": "K3PuO4", "space_group": "Cmmm", "property": "magnetic ground state among collinear orders", "method": {"name": "r²SCAN", "program": "dft", "known_error": "On compounds of Ce, Yb and the actinides in our tests, it told rightly whether a magnet has a net moment or is an antiferromagnet in 29 of 41, and gave moments to 30 of 43 that have no magnetic order."}, "notes": ["The moments are spins alone, and a site's is that within a sphere whose radius is about 0.4 of its atom's shortest bond.", "A label such as O2 counts that element's sites, in the structure's order.", "The values with spin–orbit coupling rest on a further run, with no atom moved and the spins started along c. All the others leave it out. A small change in an actinide's spin doesn't show that the coupling matters little.", "A partly filled 5f shell has several states in r²SCAN, and a calculation can end in one that is up to 0.1 eV per atom above the lowest, with another gap and another ranking of the magnetic orders.", "The moments on plutonium are the spins alone, without the orbital moment, which opposes the spin and is usually as large or larger. The real moments on plutonium, and their order, may be quite different, or they may vanish.", "r²SCAN puts the filled 5f levels of plutonium too high and the empty ones too low, so the real gap may be much wider than r²SCAN's, as it was by 1.5 to 2 eV in our tests of three dioxides."], "caution": "Some of these results are doubtful; see the notes after them.", "values": {"magnetic_order": "antiferromagnetic", "kind_of_order_is_decided_in_this_method": true, "net_moment_μB_per_formula_unit": 0.0, "site_moments_μB": {"Pu": [2.67, -2.67], "O2": [0.15, -0.15]}, "with_spin_orbit": {"sizes_of_spin_moments_μB": {"Pu": 2.49, "O": {"from": 0.0, "to": 0.13}}}, "without_it_on_the_same_k_points": {"sizes_of_spin_moments_μB": {"Pu": 2.67, "O": {"from": 0.0, "to": 0.15}}}, "list_of_orders": [{"order": "the ground state's order (spins opposed in all of the Pu–Pu pairs at 3.57 Å and none at 6.51 Å)", "energy_meV_per_magnetic_atom": -13.3}, {"order": "spins opposed in all of the Pu–Pu pairs at 3.57 Å and half at 6.51 Å", "energy_meV_per_magnetic_atom": -13.2}, {"order": "spins opposed in all of the Pu–Pu pairs at 3.57 Å and all at 6.51 Å", "energy_meV_per_magnetic_atom": -13.0}, {"order": "spins opposed in half of the Pu–Pu pairs at 3.57 Å and none at 6.51 Å", "energy_meV_per_magnetic_atom": -5.7}, {"order": "parallel spins", "energy_meV_per_magnetic_atom": 0}]}, "structure": {"cell": {"a": 7.325, "b": 10.785, "c": 3.561}, "sites": [["K", "2a", 0, 0, 0], ["K", "4f", 0.25, 0.25, 0.5], ["Pu", "2b", 0.5, 0, 0], ["O", "4h", 0.2958, 0, 0.5], ["O", "4i", 0, 0.3192, 0]], "relaxed_in": "r²SCAN", "starting_structure": "a calculated one from the Open Quantum Materials Database"}, "ground_state": {"method": "r²SCAN", "program": "dft", "energy_above_hull_meV_per_atom": 0}, "notes_on_the_results": {"notes": ["By their coarse meshes of k-points, the list's energies can be several meV off.", "Spins are opposed in all of the Pu–Pu pairs at 3.56 Å. The spins form alternating (001) layers, 3.6 Å apart.", "This is the lowest state found from nine collinear starts. The list's distances and energies, per Pu, are from rougher runs with fewer k-points, on the structure relaxed from parallel spins. With the two compared states relaxed and with the full k-points, this state lies 13.9 meV per Pu below parallel spins. The list leaves out further states, from −5.6 up."]}}